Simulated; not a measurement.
{"step": "CH2CHCH2* + O* → CH2CCH2* + OH*", "face": "Cu(111)", "about": "Part of a network of reactions for the thermal atomic layer deposition of Cu on itself. The slab was cut from the crystal at rev-vdW-DF2's lattice (a = 3.608 Å), and is 6.2 Å thick, with its lowest 50% of atoms held. In rev-vdW-DF2's tests of this slab with Cl, CO and an adatom, a finer k-mesh than the energies' moved an energy of adsorption by up to 0.02 eV (1.4%), a wider cell (where the site was the same) by 0.03 eV (2.2%), and more held layers by 0.04 eV (3.0%), where the percentages are of those energies' mean size.", "method": "Plane-wave PAW DFT in our DFT code. rev-vdW-DF2 made the structures and vibrations, from starts that learned potentials proposed, and r²SCAN+rVV10, optB88-vdW and RPBE are single points on those structures. optB88-vdW is close kin to rev-vdW-DF2, so their agreement shows little, and RPBE has no dispersion, so it binds large fragments too weakly. A star marks what is adsorbed. Each fragment is alone in its cell on a clean face, where a film that grows is crowded and rough. Energies are electronic, with no zero-point energy unless they say so. The slab is Cu64, with its lowest 32 atoms held, in a cell of 0.90 nm² by 22.5 Å, with a dipole correction. Its k-mesh is 2×2 shifted for structures and 4×4 shifted for energies, which are extrapolated from a Gaussian smearing of 0.2 eV. Each energy had a search for lower electronic states. rev-vdW-DF2's also tested for a magnet, and the other methods have spin only where it found one. Wavenumbers are with the slab held still, so by the reduced mass the stretch of a bond to one of its atoms is too low, by up to about half where that atom is much the lighter. Reactants and products are each at their lowest found, and apart, from runs that aren't among those timed here. Atoms count as bonded within 1.22 times the sum of their covalent radii plus 0.1 Å, and hollows of different stacking aren't told apart.", "search": "The learned potential PET-MAD began 18 scans and 40 guesses with the bonds half made, and refined the lowest, which it also tried at 24 other places. Another learned potential climbed from 32 copies of the lowest tops. DFT tried 4 of the lowest paths, and a lower one may exist. Moves between sites and conformers are taken to be faster than the step. One calculator jumped between all these structures, which is the likely cause of any warning on its trajectory's energy.", "known_errors": ["Against 15 barriers of small molecules on Ru, Rh, Ir and NiAl, derived from measurements (three are those of functionals that match molecular beams, one of them RPBE), the mean absolute error was 0.41 eV (46% of the mean size) in rev-vdW-DF2, 0.50 (55%) in r²SCAN+rVV10, 0.35 (39%) in optB88-vdW and 0.16 (18%) in RPBE. On average rev-vdW-DF2 put the 7 from the gas 0.56 eV (77%) too low, the 5 splittings on the surface 0.29 eV (31%) too low and the 3 recombinations 0.28 eV (22%) too high. In rev-vdW-DF2, 29 differences between them of over 0.2 eV (0.87 on average) were 58% off, and 86% had the right sign. So rev-vdW-DF2 missed our pass mark (0.2 eV and 25%, with differences under 50% off and 85% right in sign). RPBE met it. Trends between faces are barely tested. No measured case had a halogen, a precursor or a large ligand, or was on Mo or a silicide.", "A random 162 steps were searched again on PET-MAD alone, about three times as hard and from another seed. In rev-vdW-DF2 its top was over 0.1 eV lower (about 14% of a typical barrier) in 24, and that much higher in 11. Only 10 of the lower ones were converged saddles that lead to the products, and those were at most 0.5 eV lower.", "As a test of the program alone, VASP made r²SCAN+rVV10 single points on the same structures for 1099 steps of smaller fragments without spin. Its barriers differed from our DFT code's by a mean 0.004 eV (0.6% of their mean size), and by at most 0.03."], "outcome": "The top is a saddle that was converged on DFT's forces, with a negative curvature along its mode. DFT relaxations from its two sides gave the structures before and after it. Those could stop at 0.05 eV/Å, so either may be a shelf and no true minimum.", "top_above_the_reactants_eV": {"rev-vdW-DF2": 1.12, "r²SCAN+rVV10": 1.21, "optB88-vdW": 1.19, "RPBE": 1.17, "range": "0.09 eV, 8% of their mean size (0.09 eV without RPBE)"}, "reaction_energy_eV": {"rev-vdW-DF2": 0.37, "r²SCAN+rVV10": 0.32, "optB88-vdW": 0.44, "RPBE": 0.48, "range": "0.16 eV, 40% of their mean size (0.12 eV without RPBE)", "signs": "agree"}, "rates": {"about": "By transition-state theory, at kT/h over the highest in free energy of the top and the two sides, with no tunnelling, diffusion or count of equivalent paths. Where two fragments meet, a constant is per site, and is to be multiplied by both coverages. The adsorbate's atoms vibrate harmonically on a rigid slab, with imaginary modes and those under 50 cm⁻¹ raised to that, which understates the entropy of what is loosely bound.", "°C": [200, 300, 400], "forward": {"rev-vdW-DF2_zero_point_change_to_the_top_eV": -0.17, "rev-vdW-DF2_prefactor_over_the_top_at_300_°C_per_s": "3.6e+12", "log10_rate_constant_per_s": {"rev-vdW-DF2": [2.5, 4.3, 5.6], "r²SCAN+rVV10": [1.5, 3.5, 4.9], "optB88-vdW": [1.7, 3.7, 5.0], "RPBE": [1.9, 3.8, 5.2], "range": [1.0, 0.8, 0.7], "range_without_RPBE": [1.0, 0.8, 0.7]}}, "backward": {"rev-vdW-DF2_zero_point_change_to_the_top_eV": -0.11, "rev-vdW-DF2_prefactor_over_the_top_at_300_°C_per_s": "4.8e+12", "log10_rate_constant_per_s": {"rev-vdW-DF2": [5.9, 7.1, 7.9], "r²SCAN+rVV10": [4.4, 5.8, 6.8], "optB88-vdW": [5.9, 7.1, 7.9], "RPBE": [6.5, 7.6, 8.4], "range": [2.1, 1.8, 1.6], "range_without_RPBE": [1.5, 1.3, 1.1]}}}, "in_rev-vdW-DF2": {"apart": {"CH2CHCH2*": "C to 1 Cu (×2)", "O*": "O to 3 Cu", "CH2CCH2*": "C to 1 Cu (×2); C to 2 Cu", "OH*": "O to 3 Cu"}, "along_the_path": {"before": {"eV_against_the_top_on_the_structures_mesh": -1.15, "parting_C4–H5_Å": 1.1, "forming_H5–O9_Å": 2.56, "bonded": "C to 1 Cu (×2); O to 3 Cu"}, "top": {"eV_against_the_top_on_the_structures_mesh": 0.0, "parting_C4–H5_Å": 1.48, "forming_H5–O9_Å": 1.22, "bonded": "C to 1 Cu (×3); O to 2 Cu"}, "after": {"eV_against_the_top_on_the_structures_mesh": -0.54, "parting_C4–H5_Å": 2.7, "forming_H5–O9_Å": 0.98, "bonded": "C to 1 Cu (×2); C to 3 Cu; O to 2 Cu"}}, "at_the_top": {"bonds_to_the_slab_Å": {"C1–Cu(s)": [2.1], "C4–Cu(s)": [2.14], "C6–Cu(s)": [2.1], "O9–Cu(s)": [1.93, 1.93]}, "own_bonds_Å": {"C1–H2": 1.1, "C1–H3": 1.1, "C1–C4": 1.43, "C4–C6": 1.43, "C6–H7": 1.1, "C6–H8": 1.1, "H5–O9": 1.22}, "bader_charge_e": -1.11, "bader_charges_e": {"C1": -0.17, "H2": 0.02, "H3": 0.03, "C4": -0.28, "H5": 0.43, "C6": -0.17, "H7": 0.02, "H8": 0.03, "O9": -1.03}, "work_function_eV": {"clean": 5.02, "with_it": 4.85}, "d_band_centre_of_the_bonded_atoms_when_clean_eV": -2.44, "largest_move_of_a_slab_atom_Å": 0.15, "wavenumbers_cm-1": "1441i 60 116 132 285 296 308 330 404 438 505 602 711 799 881 959 969 1142 1181 1304 1325 1427 1433 2948 2950 3028 3034", "structure_Å": "C1 0.00 0.00 2.12; H2 0.87 0.65 2.29; H3 0.03 -0.94 2.70; C4 -1.25 0.64 1.87; H5 -1.27 2.11 1.76; C6 -2.48 -0.04 2.14; H7 -3.37 0.58 2.31; H8 -2.47 -0.97 2.72; O9 -1.28 3.28 1.40; Cu(s) 0.07 -0.60 0.11; Cu(s) -1.28 1.56 -0.06; Cu(s) -2.61 -0.61 0.12; Cu(s) -2.61 3.84 0.13; Cu(s) 0.06 3.85 0.13"}}, "run_times": ["a search for a fragment's poses with the learned potential PET-MAD (72 atoms): 620 s on 16 vCPUs (Intel Xeon).", "a search for a step's saddles with the learned potential PET-MAD (73 atoms): 1,221 s on 16 vCPUs (Intel Xeon).", "rev-vdW-DF2 search for a saddle and its ends in our DFT code, with the learned potential PET-MAD choosing the steps, 2 runs (73 atoms): 378 to 535 s each on 16 vCPUs (AMD EPYC).", "rev-vdW-DF2 relaxation of a slab in our DFT code (64 atoms): 33 s on 16 vCPUs (AMD EPYC).", "rev-vdW-DF2 single point on a slab in our DFT code, with a search for lower electronic states, 3 runs (64 to 73 atoms): 61 to 735 s each on 16 vCPUs (AMD EPYC, Intel Xeon).", "r²SCAN+rVV10 single point on a slab in our DFT code, with a search for lower electronic states, 2 runs (64 to 73 atoms): 156 to 353 s each on 16 vCPUs (AMD EPYC).", "optB88-vdW single point on a slab in our DFT code, with a search for lower electronic states, 2 runs (64 to 73 atoms): 51 to 81 s each on 16 vCPUs (AMD EPYC).", "RPBE single point on a slab in our DFT code, with a search for lower electronic states, 2 runs (64 to 73 atoms): 42 to 66 s each on 16 vCPUs (AMD EPYC).", "searches for saddles and their ends with a learned potential, and not DFT (73 atoms): 18 s on one shared H100.", "rev-vdW-DF2 force constants of an adsorbate by finite differences in our DFT code, 2 runs (73 atoms): 406 to 487 s each on 16 vCPUs (AMD EPYC, Intel Xeon)."]}